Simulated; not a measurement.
{"material": "amorphous Si₇₈B₁₃Al₉ oxynitride with 71% N", "nominal_atomic_percent": {"Al": 3.76, "B": 5.43, "N": 41.35, "O": 16.89, "Si": 32.57}, "how_its_cells_were_made": "The learned potential PET-MAD-S 1.6 cooled 6 melts of about 99 atoms (starting temperature 3800 to 4200 K) at 100 to 120 K/ps, with its pressure corrected to DFT's, to 45% of their starting temperature, and then to 300 K in a few ps. VASP, in r²SCAN+rVV10 without spin, then relaxed each glass's atoms and volume at 0 K. Springs kept the hot anions from pairing. So fast a quench leaves more disorder than a real glass has, and the composition may really crystallise or unmix.", "cell": "Number 4 of 6. One cell's values scatter about the glass's.", "atoms_in_the_cell": {"Al": 4, "B": 6, "N": 42, "O": 18, "Si": 33}, "structure": {"method": "A learned potential's quench, last relaxed in r²SCAN+rVV10 by our DFT code.", "cubic_cell_side_angstrom": 10.631, "positions_angstrom": {"Al": [[4.47, 2.72, 1.46], [6.9, 3.7, 4.14], [2.57, 0.14, 6.21], [6.64, 4.71, 1.03]], "B": [[0.16, 4.42, 4.3], [3.62, 9.7, 3.56], [6.36, 6.13, 4.1], [0.89, 9.84, 2.17], [4.38, 3.04, 3.76], [5.43, 6.9, 1.26]], "N": [[8.85, 9.7, 4.44], [8.02, 1.16, 2.45], [6.28, 6.4, 0.26], [7.43, 7.22, 4.11], [4.01, 5.73, 9.45], [3.02, 8.37, 3.45], [1.86, 4.11, 8.47], [4.13, 10.2, 2.25], [5.61, 2.41, 3.11], [10.38, 8.29, 10.4], [2.14, 6.05, 3.3], [5.72, 8.24, 8.85], [4.54, 0.95, 6.87], [10.51, 2.28, 7.93], [0.52, 10.5, 6.08], [6.39, 9.23, 6.11], [4.85, 6.29, 4.28], [4.4, 3.44, 5.18], [3.82, 10.43, 4.78], [0.7, 8.23, 4.94], [0.32, 4.03, 5.74], [6.56, 1.15, 5.2], [8.84, 9.62, 1.55], [3.45, 3.48, 2.82], [2.19, 2.05, 6.46], [0.24, 10.61, 3.2], [8.28, 3.09, 5.22], [8.61, 1.13, 10.11], [6.18, 0.46, 8.85], [4.17, 6.32, 1.58], [9.08, 6.57, 1.6], [9.57, 5.29, 4.26], [6.37, 10.17, 0.62], [8.53, 0.81, 7.14], [0.57, 8.3, 2.16], [1.69, 10.04, 0.99], [2.17, 4.6, 0.74], [10.59, 10.59, 8.81], [10.6, 7.99, 7.66], [6.37, 9.93, 3.53], [8.2, 9.28, 8.66], [6.98, 5.13, 2.95]], "O": [[8.6, 6.35, 9.43], [8.23, 4.28, 0.51], [6.71, 2.62, 7.46], [5.5, 3.58, 0.45], [7.74, 7.25, 7.06], [0.56, 2.48, 10.48], [2.52, 9.17, 6.98], [6.43, 5.06, 5.36], [10.55, 5.04, 10.23], [3.86, 5.37, 6.83], [3.5, 1.59, 0.57], [8.79, 4.87, 7.21], [4.3, 3.11, 8.0], [6.39, 5.55, 8.33], [0.73, 3.88, 3.18], [2.33, 7.35, 0.02], [5.74, 7.94, 2.08], [3.96, 9.85, 10.17]], "Si": [[2.1, 4.47, 2.52], [9.13, 10.54, 2.95], [1.13, 4.0, 10.12], [1.03, 8.65, 6.65], [6.97, 8.55, 7.63], [3.29, 0.03, 0.82], [3.48, 4.67, 8.27], [7.95, 5.96, 8.01], [4.76, 5.11, 5.51], [7.62, 1.94, 6.25], [7.31, 8.87, 4.62], [9.11, 5.54, 0.13], [10.27, 1.52, 9.53], [7.93, 0.33, 8.69], [5.53, 9.74, 9.76], [3.78, 2.45, 6.4], [9.94, 8.92, 8.85], [5.33, 10.58, 5.62], [10.24, 0.7, 7.27], [3.14, 5.94, 0.28], [1.06, 3.18, 7.09], [5.59, 6.54, 9.37], [6.63, 1.05, 3.51], [3.71, 6.82, 3.15], [5.67, 9.53, 2.06], [8.45, 6.09, 3.18], [1.28, 8.43, 0.47], [9.61, 8.15, 1.27], [9.26, 4.39, 5.75], [1.47, 7.62, 3.57], [7.92, 0.31, 0.85], [10.53, 9.73, 4.7], [5.48, 1.76, 8.05]]}}, "density": {"method": "The volume that VASP's r²SCAN+rVV10 gave after the learned potential's quench.", "known_error": "It was 4% from the measured density (root mean square) in 45 oxide glasses and dense films.", "g_per_cm3": 2.73}, "thermal_conductivity": {"method": "Calculated by the harmonic theory of Allen and Feldman, in r²SCAN+rVV10 without spin, by our plane-wave PAW DFT code. That relaxed the cell's atoms again at its volume, to 0.003 eV/Å, and found its force constants by perturbation theory, at 500 eV and Γ. They were interpolated to 4×4×4 wavevectors, with the long-ranged forces of the Born charges. A mode's diffusivity sums its couplings to the others by the heat flux, and we gave that sum's delta function a Gaussian's standard deviation of 1.8 meV, which is four spacings of the lower half of the modes. The modes have Bose–Einstein statistics, and the structure is frozen at every temperature. Anharmonicity, the long free paths of sound waves, any electrons' heat and a film's interfaces are left out.", "known_error": "It usually reads low, and it failed its check on films. For about 55 bulk oxide glasses at room temperature, it gave a median 0.8 of the measured value, and 0.65 to 1.1 for eight in ten. About a quarter of those were measured as diffusivities, which we multiplied by our own heat capacities. For 19 oxide and nitride films the median was 0.8 too, but that range was 0.5 to 1.6, and it predicted the changes between one laboratory's films no better than assuming none. In–Zn and In–Ga–Zn oxides read 0.45 to 0.75, and no oxide of Hf or Zr could be checked. Other temperatures are nearly unchecked, and the cold values can be much lower still, as Si₃N₄'s was at 100 K.", "cautions": ["Some of these results are doubtful; see the notes after them."], "at_300_k_w_per_m_k": 1.1, "along_x_y_and_z_at_300_k_w_per_m_k": [1.19, 0.963, 1.15], "by_temperature_w_per_m_k": {"100 K": 0.426, "150 K": 0.666, "200 K": 0.852, "250 K": 0.994, "300 K": 1.1, "400 K": 1.25, "500 K": 1.35, "600 K": 1.41}, "notes_on_the_results": {"cautions": ["In this cell, halving or doubling the Gaussian changes the value at 100 K by 14%."]}}, "dielectric_response": {"method": "Perturbation theory in r²SCAN+rVV10 by our DFT code, on a shifted 2×2×2 mesh, with the ions' part from the harmonic modes at Γ. One soft mode can dominate that part in a cell.", "known_error": "These weren't themselves checked against measurements. In 356 oxide cells both constants were a median 2% above those of a method in VASP, whose static constant erred by about 25% against measured oxides. That one was 1.6 to 1.8 times too high for five of nine films with much La or Zr, and only 0.4 to 0.6 of the four highest measured constants, those of Nb₂O₅, SrTa₂O₆, LaLuO₃ and a bismuth borate.", "electronic_dielectric_constant": 3.4, "static_dielectric_constant": 6.73, "mean_born_charges_e": {"Al": 2.68, "B": 2.03, "N": -2.27, "O": -1.85, "Si": 3.2}}, "run_times": ["r²SCAN+rVV10 relaxation, perturbation theory with a field and Allen–Feldman sums in our DFT code (103 atoms): 413 s on 16 vCPUs (AMD EPYC)."]}